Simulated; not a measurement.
{"material": "amorphous La₂Hf₂O₇", "defect": "interstitial Cu", "method": "These results are calculated by density functional theory, in the hybrid HSE06 unless a key names another functional. The film is modelled by 6 periodic cells, with no surface, which were chosen from 8 for a low energy and a wide gap. First the learned potential PET-MAD-S 1.6 quenched them from the melt at about 80 K/ps, with springs to keep hot anions from pairing. r²SCAN then aged each by keeping whichever of over 100 local disturbances lowered it, and r²SCAN+rVV10 relaxed it to zero stress. Plain r²SCAN then relaxed its atoms once more. Each site is a random hollow of a cell. The film only relaxes about the defect, and isn't melted or annealed with it, so an impurity that was there during growth may be bonded otherwise. The search can move the defect by a bond or more, and to another place at each charge. Our plane-wave PAW DFT code relaxed each charge at fixed volume and spin, first in r²SCAN (500 eV) from distorted starts and from the neighbouring charges' structures, and then in HSE06 (450 eV) from the best of those, at Γ. Spin–orbit coupling and zero-point motion are left out. Charged cells have Kumagai and Oba's correction, and vertical levels that of Gake et al., both in our own code, with the film's dielectric constants from perturbation theory in r²SCAN, at Γ in one to three of its cells.", "known_error": "In our tests, mostly on vacancies, H and main-group guests in oxides and nitrides, a site's thermodynamic level in HSE06 moved by 0.05 eV in VASP at the same structures (root mean square), by 0.2 in a cell four times as large, and by 0.2 with 60% more starts, which moved a mean of six sites by 0.1. Most hardly moved, and a few by 1 eV or more. Those starts moved HSE06's vertical levels by 0.4 eV, and formation energies in both HSE06 and r²SCAN by 0.2, apart from two sites in Si₃N₄. Where we compared them, HSE06's gaps of such cells lay from about 1.5 eV under measured ones (SiO₂ and AlN) to about 1 over (Nb₂O₅), so whether a level near an edge is in a real film's gap isn't settled.", "check_against_measurements": "In HSE06, eleven vertical levels in amorphous oxides were 0.9 eV from measured absorption, photoemission and detrapping energies (root mean square), which misses our bar of 0.6, though an absorption also has the attraction that these leave out. The error in a change was 1.2 eV, against 2.1 for predicting none. HSE06's thermodynamic levels in two silicate glasses failed against redox potentials in melts: under 80% of pairs were in order, and changes were worse than predicting none. A melt compensates each charge and these cells don't, and the errors follow the defect's charge, by about 1 eV for each unit.", "definitions": "A level is the Fermi level at which two relaxed charges are equal in energy, whatever barrier lies between them. A vertical level keeps the atoms of its first charge, and has no attraction between electron and hole. Each method's edges are its own highest filled and lowest empty levels of the same cell with nothing added. They can be tail states, and they and the film's own traps can lie on the miscoordinated atoms that a fast quench leaves. U is the level at which a charge gains an electron less that at which it loses one. It is given only at sites where every carrier is on or beside the defect, and the spin on the Cu changes in both steps with no bond between anions made or broken, so its mean needn't be the difference of the mean levels. A carrier counts as spread if under about half of it lies in a sphere of 15 atoms' volume. So small a cell can't hold a shallow, hydrogen-like state. A state with no unpaired electron is spin-restricted. Each method has its own state of each charge, which is the lowest that it found, except that one with a spread carrier has to be 0.7 eV lower to count, and one with a carrier trapped elsewhere 0.5 eV. Charges that weren't tried can be lower, as the film itself can trap further carriers. A bond is any contact within 0.45 Å of the covalent radii's sum that no third atom bridges at over 80°. Formation energies have the Fermi level at the method's own valence edge, and exchange atoms with fcc Cu. They leave out what the glass itself gained, where undoing the defect shows a gain. If the Cu held all the change, its formal valence would be the charge.", "charges_tried": ["+3", "+2", "+1", "0", "−1"], "sites": 6, "levels": [{"charges": "+3/+2", "above_valence_edge_in_hse06_ev": {"mean": 0.56, "standard_deviation": 0.45, "sites": 6}, "below_conduction_edge_in_hse06_ev": {"mean": 4.77, "standard_deviation": 0.44, "sites": 6}, "above_valence_edge_by_site_in_hse06_ev": [0.35, 0.19, 1.41, 0.71, 0.35, 0.34], "above_valence_edge_in_r2scan_ev": {"mean": 0.28, "standard_deviation": 0.41, "sites": 6}}, {"charges": "+2/+1", "above_valence_edge_in_hse06_ev": {"mean": 1.85, "standard_deviation": 0.26, "sites": 6}, "below_conduction_edge_in_hse06_ev": {"mean": 3.48, "standard_deviation": 0.24, "sites": 6}, "above_valence_edge_by_site_in_hse06_ev": [1.97, 1.63, 1.9, 1.68, 2.3, 1.62], "above_valence_edge_in_r2scan_ev": {"mean": 1.07, "standard_deviation": 0.26, "sites": 6}}, {"charges": "+1/0", "above_valence_edge_in_hse06_ev": {"mean": 4.66, "standard_deviation": 0.37, "sites": 6}, "below_conduction_edge_in_hse06_ev": {"mean": 0.67, "standard_deviation": 0.33, "sites": 6}, "above_valence_edge_by_site_in_hse06_ev": [4.29, 4.69, 4.81, 4.62, 5.27, 4.3], "above_valence_edge_in_r2scan_ev": {"mean": 3.86, "standard_deviation": 0.35, "sites": 6}}, {"charges": "0/−1", "above_valence_edge_in_hse06_ev": {"mean": 3.76, "standard_deviation": 0.25, "sites": 6}, "below_conduction_edge_in_hse06_ev": {"mean": 1.57, "standard_deviation": 0.18, "sites": 6}, "above_valence_edge_by_site_in_hse06_ev": [3.38, 3.62, 3.87, 3.78, 4.12, 3.81], "above_valence_edge_in_r2scan_ev": {"mean": 2.93, "standard_deviation": 0.25, "sites": 6}}, {"charges": "+1/−1", "above_valence_edge_in_hse06_ev": {"mean": 4.21, "standard_deviation": 0.29, "sites": 6}, "below_conduction_edge_in_hse06_ev": {"mean": 1.12, "standard_deviation": 0.24, "sites": 6}, "above_valence_edge_by_site_in_hse06_ev": [3.84, 4.16, 4.34, 4.2, 4.7, 4.05], "above_valence_edge_in_r2scan_ev": {"mean": 3.39, "standard_deviation": 0.29, "sites": 6}}], "vertical_levels": [{"from_charge": "+3", "to_charge": "+2", "above_valence_edge_in_hse06_ev": {"mean": 1.84, "standard_deviation": 0.5, "sites": 6}, "below_conduction_edge_in_hse06_ev": {"mean": 3.5, "standard_deviation": 0.47, "sites": 6}, "above_valence_edge_by_site_in_hse06_ev": [1.39, 1.47, 2.73, 2.09, 1.63, 1.71]}, {"from_charge": "+2", "to_charge": "+3", "above_valence_edge_in_hse06_ev": {"mean": 0.11, "sites": 1}, "below_conduction_edge_in_hse06_ev": {"mean": 5.23, "sites": 1}, "above_valence_edge_by_site_in_hse06_ev": [null, null, 0.11, null, null, null], "notes_on_hse06": ["At 5 of the 6 sites there is no value, as a carrier lay away from the defect, the orbital nearest the gap wasn't the defect's, the changed state wasn't found on it, or a calculation failed. The mean leaves such sites out."]}, {"from_charge": "+2", "to_charge": "+1", "above_valence_edge_in_hse06_ev": {"mean": 3.56, "standard_deviation": 0.5, "sites": 6}, "below_conduction_edge_in_hse06_ev": {"mean": 1.77, "standard_deviation": 0.46, "sites": 6}, "above_valence_edge_by_site_in_hse06_ev": [3.52, 2.89, 4.35, 3.62, 3.81, 3.21]}, {"from_charge": "+1", "to_charge": "+2", "above_valence_edge_in_hse06_ev": {"mean": 0.17, "standard_deviation": 0.44, "sites": 6}, "below_conduction_edge_in_hse06_ev": {"mean": 5.16, "standard_deviation": 0.36, "sites": 6}, "above_valence_edge_by_site_in_hse06_ev": [-0.16, -0.32, 0.4, 0.14, 0.92, 0.05], "notes_on_hse06": ["At 2 of the 6 sites it lies within the valence band."]}, {"from_charge": "0", "to_charge": "+1", "above_valence_edge_in_hse06_ev": {"mean": 3.02, "standard_deviation": 0.42, "sites": 6}, "below_conduction_edge_in_hse06_ev": {"mean": 2.31, "standard_deviation": 0.43, "sites": 6}, "above_valence_edge_by_site_in_hse06_ev": [2.77, 3.2, 3.28, 2.32, 3.49, 3.08]}, {"from_charge": "0", "to_charge": "−1", "above_valence_edge_in_hse06_ev": {"mean": 5.01, "standard_deviation": 0.22, "sites": 4}, "below_conduction_edge_in_hse06_ev": {"mean": 0.33, "standard_deviation": 0.25, "sites": 4}, "above_valence_edge_by_site_in_hse06_ev": [5.01, null, 5.18, 4.7, null, 5.15], "notes_on_hse06": ["At 2 of the 6 sites there is no value, as a carrier lay away from the defect, the orbital nearest the gap wasn't the defect's, the changed state wasn't found on it, or a calculation failed. The mean leaves such sites out."]}, {"from_charge": "−1", "to_charge": "0", "above_valence_edge_in_hse06_ev": {"mean": 2.44, "standard_deviation": 0.38, "sites": 6}, "below_conduction_edge_in_hse06_ev": {"mean": 2.89, "standard_deviation": 0.31, "sites": 6}, "above_valence_edge_by_site_in_hse06_ev": [1.82, 2.33, 2.66, 2.82, 2.74, 2.28]}], "u_by_charge_in_hse06_ev": {"+2": {"mean": 1.29, "standard_deviation": 0.51, "sites": 6}, "+1": {"mean": 2.81, "standard_deviation": 0.27, "sites": 6}, "0": {"mean": -0.9, "standard_deviation": 0.23, "sites": 6}}, "states_in_hse06": [{"charge": "+3", "sites_by_where_its_carriers_lie": {"on or beside the defect": 6}, "sites_where_it_is_the_lowest_of_the_charges_tried_somewhere_in_the_gap": 6, "sites_by_unpaired_electrons": {"0": 5, "2": 1}, "sites_by_element_with_most_spin": {"Cu": 1}, "spin_on_the_added_Cu_where_the_state_has_unpaired_electrons": {"mean": 0.96, "sites": 1}, "bonds_of_the_added_Cu": {"O": {"mean_number": 4.2, "mean_length_angstrom": 1.87}, "La": {"mean_number": 0.2, "mean_length_angstrom": 3.44}}, "formation_energy_in_r2scan_ev": {"mean": -2.35, "standard_deviation": 0.58, "sites": 6}}, {"charge": "+2", "sites_by_where_its_carriers_lie": {"on or beside the defect": 6}, "sites_where_it_is_the_lowest_of_the_charges_tried_somewhere_in_the_gap": 6, "sites_by_unpaired_electrons": {"1": 6}, "sites_by_element_with_most_spin": {"Cu": 6}, "spin_on_the_added_Cu_where_the_state_has_unpaired_electrons": {"mean": 0.68, "standard_deviation": 0.03, "sites": 6}, "bonds_of_the_added_Cu": {"O": {"mean_number": 4.0, "mean_length_angstrom": 1.97}, "La": {"mean_number": 0.2, "mean_length_angstrom": 3.48}}, "formation_energy_in_r2scan_ev": {"mean": -2.07, "standard_deviation": 0.52, "sites": 6}}, {"charge": "+1", "sites_by_where_its_carriers_lie": {"on or beside the defect": 6}, "sites_where_it_is_the_lowest_of_the_charges_tried_somewhere_in_the_gap": 6, "sites_by_unpaired_electrons": {"0": 6}, "bonds_of_the_added_Cu": {"O": {"mean_number": 2.5, "mean_length_angstrom": 1.95}, "La": {"mean_number": 0.7, "mean_length_angstrom": 3.19}}, "formation_energy_in_r2scan_ev": {"mean": -1.01, "standard_deviation": 0.29, "sites": 6}}, {"charge": "0", "sites_by_where_its_carriers_lie": {"on or beside the defect": 6}, "sites_where_it_is_the_lowest_of_the_charges_tried_somewhere_in_the_gap": 0, "sites_by_unpaired_electrons": {"1": 6}, "sites_by_element_with_most_spin": {"Cu": 6}, "spin_on_the_added_Cu_where_the_state_has_unpaired_electrons": {"mean": 0.4, "standard_deviation": 0.06, "sites": 6}, "bonds_of_the_added_Cu": {"O": {"mean_number": 2.3, "mean_length_angstrom": 2.07}, "La": {"mean_number": 1.3, "mean_length_angstrom": 2.98}, "Hf": {"mean_number": 0.3, "mean_length_angstrom": 2.98}}, "formation_energy_in_r2scan_ev": {"mean": 2.85, "standard_deviation": 0.35, "sites": 6}}, {"charge": "−1", "sites_by_where_its_carriers_lie": {"on or beside the defect": 6}, "sites_where_it_is_the_lowest_of_the_charges_tried_somewhere_in_the_gap": 6, "sites_by_unpaired_electrons": {"0": 6}, "bonds_of_the_added_Cu": {"La": {"mean_number": 2.3, "mean_length_angstrom": 3.14}, "O": {"mean_number": 1.8, "mean_length_angstrom": 2.19}, "Hf": {"mean_number": 1.0, "mean_length_angstrom": 2.83}}, "formation_energy_in_r2scan_ev": {"mean": 5.78, "standard_deviation": 0.56, "sites": 6}}], "film": {"cells": 6, "atoms_in_a_cell": {"Hf": 20, "La": 20, "O": 70}, "atoms_of_all_its_cells_by_number_of_bonds_in_r2scan": {"Hf": {"5": 11, "6": 97, "7": 12}, "La": {"5": 4, "6": 22, "7": 49, "8": 41, "9": 4}, "O": {"2": 1, "3": 117, "4": 283, "5": 19}}, "density_in_r2scan_rvv10_g_per_cm3": 7.65, "static_dielectric_constant_in_r2scan": 21.95, "electronic_dielectric_constant_in_r2scan": 4.19, "gap_in_hse06_ev": 5.33, "gap_in_r2scan_ev": 4.24, "cells_found_to_trap_one_hole_stably_with_nothing_added_in_hse06": "6 of 6", "level_of_that_hole_above_valence_edge_in_hse06_ev": {"mean": 0.78, "standard_deviation": 0.09, "sites": 6}, "cells_found_to_trap_one_electron_stably_with_nothing_added_in_hse06": "6 of 6", "level_of_that_electron_above_valence_edge_in_hse06_ev": {"mean": 4.6, "standard_deviation": 0.2, "sites": 6}}, "run_times": ["a batch of r²SCAN relaxations in our DFT code, 195 runs (110 to 111 atoms): 16 to 992 s each on 16 vCPUs (AMD EPYC, Intel Xeon).", "a batch of HSE06 relaxations in our DFT code, 52 runs (110 to 111 atoms): 67 to 702 s each on 16 vCPUs (AMD EPYC).", "a batch of HSE06 single points in our DFT code, 6 runs (111 atoms): 579 to 711 s each on 16 vCPUs (AMD EPYC)."]}